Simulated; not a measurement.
{"formula": "LaAsP4", "space_group": "P2_1/m", "property": "refractive index and optical absorption", "method": {"name": "r²SCAN by independent particles, moved to HSE06's gap, without excitons, local fields, phonons or spin–orbit coupling", "program": "dft", "known_error": "In our tests on 54 crystals with direct gaps over 1.2 eV, it missed the refractive index measured below the gap by 3% on average, while Abbe numbers were about a quarter too high, and absorption near the edge was often only half the measured."}, "notes": ["r²SCAN misplaces the f levels of La, so the transitions from or to them are unreliable."], "caution": "Some of these results are doubtful; see the notes after them.", "structure": {"cell": {"a": 5.132, "b": 9.862, "c": 5.597, "beta": 102.21}, "sites": [["La", "2e", 0.0085, 0.25, 0.1488], ["As", "2e", 0.7101, 0.25, 0.5921], ["P", "4f", 0.2975, 0.0265, 0.8989], ["P", "4f", 0.3803, 0.0841, 0.5507]], "relaxed_in": "r²SCAN", "starting_structure": "a calculated one, made by putting other elements into a structure from the Materials Project or the Crystallography Open Database and relaxing it with the learned potential PET-OMat"}, "values": {"refractive_index_at_long_wavelengths": 3.27, "electronic_permittivity": 10.7, "refractive_index_at_589_nm": 3.73, "refractive_index_at_589_nm_by_polarisation": {"along c": 3.47, "perpendicular to the bc plane": 3.84, "along b": 3.86}, "birefringence_at_long_wavelengths": 0.196, "birefringence_at_589_nm": 0.385, "abbe_number": null, "onset_of_direct_absorption_at_1_per_μm_eV": 1.46, "onset_above_band_gap_eV": 0.82, "onset_of_direct_absorption_at_10_per_μm_eV": 2.19, "direct_absorption_at_589_nm_per_μm": 9.0, "efficiency_of_an_ideal_solar_cell_0.5_μm_thick_by_direct_absorption_percent": 9.9}, "ground_state": {"method": "r²SCAN", "program": "dft", "energy_above_hull_meV_per_atom": 4, "magnetic_order": "none"}, "notes_on_the_results": {"notes": ["Every transition is moved up by 0.41 eV, which makes the least direct gap 1.42 eV, as in HSE06. The band gap in HSE06 is 0.64 eV, and without phonons nothing is absorbed between the two.", "The transition across r²SCAN's least direct gap, at Γ, is weak: its Kane energy 2|p|²/m is 0.85 eV, as a mean over polarisations. The first transition at that point whose mean Kane energy is 1 eV or more lies 0.90 eV higher.", "Some polarisation reaches 1 per μm at 1.42 eV, and at 1.60 eV all of them do, a spread of 0.18 eV. The first polarisation lies at 17° from c and the last at 26° from a, 86° apart.", "Up to 8 eV, the mean ε₂, smoothed, has peaks of 13 at 4.1 eV and 14 at 5.4 eV.", "Light of 589 nm lies above the direct gap, so the index there is the real part of a complex one, which we haven't tested and which can change fast with the wavelength. The mean index rises by 0.2453 from 656 to 486 nm, for an Abbe number of 11.1, which doesn't count, since the crystal absorbs at or near those wavelengths.", "Sunlight (AM1.5G) offers 61.1 mA/cm² above the band gap of 0.64 eV, of which a film 500 nm thick on a mirror, with no reflection at its front, absorbs 30.8 by direct transitions. With only the radiative loss of a perfect absorber with that gap, a film's efficiency would be 9.9%. With so indirect a gap a real film also absorbs with a phonon's help, as silicon does, and could be far more efficient.", "The onsets share the error of HSE06's gap. In our tests on 27 semiconductors to which it gave under 1 eV, HSE06 missed the measured gap by 0.2 eV on average.", "The remaining notes are on the crystal's structure and ground state.", "In r²SCAN, a gap as narrow as this crystal's is often half the real one, or less."]}, "run_times": {"this_property": ["HSE06 single point with band energies (12 atoms, 72 k-points, bands at 4 k-points): 37 s on 16 vCPUs (AMD EPYC).", "r²SCAN single point with independent-particle optics, 2 runs (12 atoms, 126 k-points): 27 s (1 k-point for the optics, 42 empty bands) and 13 min (76 empty bands) on 4 vCPUs (AMD EPYC).", "Together these used 64 vCPU-minutes."]}}